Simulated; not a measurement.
{"step": "Ru(acac)2(CO)2* → Ru(acac)(CO)2* + acac*", "covered_by": "Al*, 21 in the cell, or 13.2 a nm²", "abbreviations": {"acac": "acetylacetonate, C5H7O2"}, "face": "Ru(0001)", "about": "Part of a network of reactions for the thermal atomic layer deposition of Ru on itself. The slab was cut from the crystal at rev-vdW-DF2's lattice (a = 2.711, c = 4.276 Å), and is 6.4 Å thick, with its lowest 50% of atoms held. In rev-vdW-DF2's tests of this slab with Cl, CO and an adatom, a finer k-mesh than the energies' moved an energy of adsorption by up to 0.01 eV (0.5%), a wider cell (where the site was the same) by 0.01 eV (0.6%), and more held layers by 0.07 eV (3.3%), where the percentages are of those energies' mean size.", "method": "Plane-wave PAW DFT in our DFT code. rev-vdW-DF2 made the structures and vibrations, from starts that learned potentials proposed, and r²SCAN+rVV10, optB88-vdW and RPBE are single points on those structures. optB88-vdW is close kin to rev-vdW-DF2, so their agreement shows little. RPBE has no dispersion, so it binds large fragments too weakly, to the slab and to each other. A star marks what is adsorbed. Energies are electronic, with no zero-point energy unless they say so. PET-MAD ran with D3 dispersion. The slab is Ru100, with its lowest 50 atoms held, in a cell of 1.59 nm² by 30 Å, with a dipole correction. Its k-mesh is 2×2 shifted for structures and 3×3 shifted for energies, which are extrapolated from a Gaussian smearing of 0.2 eV. Each energy had a search for lower electronic states. rev-vdW-DF2's also tested for a magnet, and the other methods have spin only where it found one. In a bond or a structure the slab's atoms are marked (s) and the layer's (l), and z is from the slab's highest atom under the layer alone. Atoms count as bonded within 1.22 times the sum of their covalent radii plus 0.1 Å, and hollows of different stacking aren't told apart. Wavenumbers are with the slab held still, so by the reduced mass the stretch of a bond to one of its atoms is too low, by up to about half where that atom is much the lighter. The layer is held still too, so the stretch of a heavy atom's bond to one of its light atoms can be several times too low. The layer serves as the surface. Its atoms stay near their places in the lowest arrangement found in which all touch the slab, and none of the slab's moves by over about 1.8 Å. Each energy is taken against that layer alone. Whatever the equation names is added to the whole layer. Whether such a layer would form, or last at a process's temperature, isn't tested here. Each reactant and product is at its lowest found, in a cell of its own with the whole layer. But Ru(acac)2(CO)2* was sought by landing the free molecule, so a lower form may lie behind a barrier. A path may pass through such a form, and the values still count from the given one.", "the_layer_alone_in_rev-vdW-DF2": {"copies_by_their_bonds": {"Al to 3 Ru": 21}, "contacts_of_bonding_length_between_copies": {"Al–Al": 51}}, "search": "The learned potential PET-MAD began 64 scans, and refined the lowest. DFT tried 2 of its lowest paths, and a lower one may exist. Moves between sites are taken to be faster than the step.", "known_errors": ["Against 15 barriers of small molecules on Ru, Rh, Ir and NiAl, derived from measurements (three are those of functionals that match molecular beams, one of them RPBE), the mean absolute error was 0.41 eV (46% of the mean size) in rev-vdW-DF2, 0.50 (55%) in r²SCAN+rVV10, 0.35 (39%) in optB88-vdW and 0.16 (18%) in RPBE. On average rev-vdW-DF2 put the 7 from the gas 0.56 eV (77%) too low, the 5 splittings on the surface 0.29 eV (31%) too low and the 3 recombinations 0.28 eV (22%) too high. In rev-vdW-DF2, 29 differences between them of over 0.2 eV (0.87 on average) were 58% off, and 86% had the right sign. So rev-vdW-DF2 missed our pass mark (0.2 eV and 25%, with differences under 50% off and 85% right in sign). RPBE met it. Trends between faces are barely tested. No measured case had a halogen, a precursor or a large ligand, or was on Mo or a silicide.", "In all 26 whole reactions that were checked against tabulated enthalpies (of metal halides, carbonyls and RuO₄), all four methods put the way from the gaseous precursor to the film too far uphill, by a mean 1.6 to 1.9 eV a molecule (47% to 57% of the mean size). Their spread doesn't show this error, and how it's shared among the steps is unknown.", "That check is of clean faces. Among spectators only two values were checked, water's binding among O on Ru and CO's barrier to burning among O on Rh (with 0.44 of a layer, against the measured 0.5), and the mean absolute error was 0.18 eV (20% of the mean size) in rev-vdW-DF2, 0.33 (37%) in r²SCAN+rVV10, 0.18 (21%) in optB88-vdW and 0.27 (30%) in RPBE. These are too few for a pass.", "A lower arrangement may exist. A fragment that is no step's reactant has seldom had such a start.", "Of 161 random states and tops on covered faces, a search twice as long from another seed found one lower by over 0.1 eV for 29 (18%), by 1.12 eV at most, and only a higher one for 25. It found one for 1 of the 2 that had none.", "In 14 random cases with no spin in the narrower cells, VASP's r²SCAN+rVV10 gave the saddles' heights over their two ends within 0.008 eV of this program's on average (1.0% of their mean size), and 0.04 eV at worst."], "outcome": "The top is a saddle that was converged on DFT's forces, with a negative curvature along its mode. DFT relaxations from its two sides gave the structures before and after it. Those could stop at 0.05 eV/Å, so either may be a shelf and no true minimum.", "top_above_the_reactants_eV": {"covered": {"rev-vdW-DF2": 0.92, "r²SCAN+rVV10": 1.13, "optB88-vdW": 0.88, "RPBE": 0.88, "range": "0.25 eV, 26% of their mean size (0.25 eV without RPBE)"}, "clean": {"rev-vdW-DF2": 0.7, "r²SCAN+rVV10": 0.76, "optB88-vdW": 0.62, "RPBE": 0.78}}, "top_above_the_free_molecule_eV": {"covered": {"rev-vdW-DF2": -2.52, "r²SCAN+rVV10": -3.05, "optB88-vdW": -2.82, "RPBE": 0.85, "range": "3.90 eV, 169% of their mean size (0.53 eV without RPBE)", "signs": "differ, but only by RPBE's"}, "clean": {"rev-vdW-DF2": -2.18, "r²SCAN+rVV10": -2.94, "optB88-vdW": -2.14, "RPBE": 1.31}}, "rise_of_the_top_from_the_clean_face_eV": {"rev-vdW-DF2": -0.34, "r²SCAN+rVV10": -0.12, "optB88-vdW": -0.68, "RPBE": -0.46, "range": "0.56 eV, 140% of their mean size (0.56 eV without RPBE)", "signs": "agree"}, "rates": {"about": "By transition-state theory, at kT/h over the highest in free energy of the top and the two sides, with no tunnelling, diffusion or count of equivalent paths. Where two fragments meet, a constant is per site, and is to be multiplied by both coverages. The adsorbate's atoms vibrate harmonically on a rigid slab, with imaginary modes and those under 50 cm⁻¹ raised to that, which understates the entropy of what is loosely bound. They leave out the layer's own vibrations and the entropy of its arrangements. The products apart have no energy here, so no rise to them is counted.", "°C": [200, 300, 400], "forward": {"rev-vdW-DF2_zero_point_change_to_the_top_eV": -0.04, "rev-vdW-DF2_prefactor_over_the_top_at_300_°C_per_s": "6.9e+12", "log10_rate_constant_per_s": {"rev-vdW-DF2": [3.5, 5.2, 6.3], "r²SCAN+rVV10": [1.2, 3.3, 4.8], "optB88-vdW": [3.9, 5.5, 6.6], "RPBE": [3.9, 5.5, 6.6], "range": [2.7, 2.2, 1.8], "range_without_RPBE": [2.7, 2.2, 1.8]}}, "from_the_gas": {"about": "Of an ideal gas that is trapped at every collision, and then either leaves or takes this step, on 15 sites a nm².", "collisions_per_site_and_s_at_10_Pa": [4300.0, 3900.0, 3600.0], "log10_chance_per_collision": {"rev-vdW-DF2": [0.0, 0.0, 0.0], "r²SCAN+rVV10": [0.0, 0.0, 0.0], "optB88-vdW": [0.0, 0.0, 0.0], "RPBE": [-18.1, -16.7, -15.6], "range": [18.1, 16.7, 15.6], "range_without_RPBE": [0.0, 0.0, 0.0]}}}, "in_rev-vdW-DF2": {"apart": {"Ru(acac)2(CO)2*": "Ru to 1 Al; O to 2 Al; C to 1 Al (×4); O to 1 Al (×3)"}, "along_the_path": {"before": {"eV_against_the_top_on_the_structures_mesh": -0.79, "parting_Ru1–C6_Å": 2.17, "bonded": "O to 2 Al (×4); C to 1 Al (×3)"}, "top": {"eV_against_the_top_on_the_structures_mesh": 0.0, "parting_Ru1–C6_Å": 3.16, "bonded": "Ru to 1 Al; O to 2 Al (×4); C to 1 Al (×2); C to 2 Al"}, "after": {"eV_against_the_top_on_the_structures_mesh": -0.69, "parting_Ru1–C6_Å": 4.43, "bonded": "Ru to 1 Al; O to 2 Al (×3); C to 1 Al (×2); O to 1 Al; C to 2 Al"}}, "at_the_top": {"bonds_to_the_slab_Å": {"Ru1–Al(l)": [3.0], "O7–Al(l)": [1.91, 2.05], "O15–Al(l)": [1.9, 1.97], "C20–Al(l)": [2.02], "O21–Al(l)": [2.06, 2.13], "C22–Al(l)": [2.14], "C30–Al(l)": [2.09, 2.44], "O31–Al(l)": [1.86, 1.91]}, "own_bonds_Å": {"C2–C6": 1.49, "C6–O7": 1.36, "C6–C8": 1.43, "C8–C10": 1.36, "C10–C11": 1.49, "C10–O15": 1.38, "C16–C20": 1.52, "Ru1–O21": 2.18, "C20–O21": 1.49, "C20–C22": 1.53, "C22–C24": 1.45, "C24–C25": 1.5, "Ru1–O29": 2.12, "C24–O29": 1.27, "Ru1–C30": 1.84, "C30–O31": 1.39, "Ru1–C32": 1.83, "C32–O33": 1.17}, "bader_charge_e": -5.38, "bader_charges_e": {"Ru1": 0.76, "C2": 0.03, "C6": 0.53, "O7": -1.45, "C8": 0.0, "C10": 0.46, "C11": 0.02, "O15": -1.46, "C16": 0.01, "C20": -0.17, "O21": -1.31, "C22": -0.52, "C24": 0.79, "C25": -0.0, "O29": -1.11, "C30": -0.49, "O31": -1.46, "C32": 0.86, "O33": -1.14}, "work_function_eV": {"the_layer_alone": 4.56, "with_it": 4.09}, "wavenumbers_cm-1": "58i 45 65 76 81 90 96 116 127 130 148 149 153 161 171 193 195 210 212 227 233 248 261 267 277 297 306 339 358 378 414 422 439 453 475 484 499 525 529 530 551 568 588 616 632 651 709 753 788 792 849 875 894 928 959 982 996 996 1005 1014 1015 1044 1076 1102 1112 1168 1201 1264 1325 1332 1337 1344 1354 1360 1404 1405 1407 1414 1416 1420 1421 1436 1477 1585 1925 2876 2882 2890 2904 2930 2949 2966 2985 2998 2999 3032 3038 3056 3069", "structure_Å": "Ru1 0.00 0.00 4.90; C2 3.64 -0.56 5.52; H3 3.65 0.47 5.15; H4 4.69 -0.93 5.46; H5 3.32 -0.57 6.56; C6 2.80 -1.44 4.66; O7 3.18 -1.47 3.35; C8 2.13 -2.57 5.22; H9 2.29 -2.71 6.30; C10 1.32 -3.48 4.62; C11 0.78 -4.69 5.29; H12 -0.32 -4.69 5.30; H13 1.09 -5.61 4.76; H14 1.15 -4.75 6.32; O15 0.84 -3.26 3.33; C16 -2.37 -2.31 4.90; H17 -1.79 -3.21 4.66; H18 -3.37 -2.65 5.21; H19 -1.90 -1.81 5.77; C20 -2.49 -1.40 3.69; O21 -1.11 -0.97 3.30; C22 -3.33 -0.15 3.96; H23 -4.41 -0.41 4.02; C24 -2.98 0.74 5.04; C25 -4.01 1.70 5.57; H26 -3.98 1.71 6.67; H27 -5.02 1.47 5.22; H28 -3.75 2.72 5.22; O29 -1.83 0.81 5.58; C30 0.96 0.36 3.38; O31 2.17 1.04 3.25; C32 1.00 1.00 6.07; O33 1.63 1.68 6.78; Al(l) -0.63 0.69 2.06; Al(l) 3.18 -0.07 2.06; Al(l) 4.53 -2.42 2.13; Al(l) 0.45 -1.71 2.19; Al(l) 0.75 -4.56 1.95; Al(l) -3.17 -2.23 1.97; Al(l) -3.57 0.74 2.03; Al(l) 1.89 2.34 1.94"}}, "notes": ["Ru(acac)2(CO)2* is bound differently on the clean face (Ru to 1 Ru; O to 1 Ru (×3); C to 1 Ru (×2); H to 1 Ru; C to 2 Ru), so the two faces' values are of unlike states.", "Ru(acac)2(CO)2* is taken as it lands from the gas, with no full bond from its Ru to the slab. A form with one may be much lower, and may be the one in which it lands on another face.", "On the clean face, the reactants are still whole on both sides of the saddle, so it only changes how they're bound.", "The two faces' tops are bound in unlike ways, so their difference includes a change of path."], "doubts": ["Some of these results are doubtful; see the notes after them."], "notes_on_the_results": {"doubts": ["Ru(acac)2(CO)2* moves an atom of the slab or the layer by 1.32 Å, so it doesn't simply lie on the face as that was cut.", "The top moves an atom of the slab or the layer by 1.15 Å, so it doesn't simply lie on the face as that was cut."]}, "run_times": ["a search for a fragment's layers with the learned potential PET-MAD (131 atoms): 2,350 s on 16 vCPUs (Intel Xeon).", "anneals by molecular dynamics, and relaxations with a learned potential, and not DFT (121 atoms): 147 s on one shared H100.", "relaxations with a learned potential, and not DFT (121 atoms): 2 s on one shared H100.", "rev-vdW-DF2 relaxation of a slab in our DFT code, 5 runs (121 atoms): 115 to 303 s each on 16 vCPUs (AMD EPYC, Intel Xeon).", "rev-vdW-DF2 single point on a slab in our DFT code, with a search for lower electronic states, 2 runs (121 atoms): 125 to 1,157 s each on 16 vCPUs (AMD EPYC, Intel Xeon).", "a search for a fragment's poses with the learned potential PET-MAD (154 atoms): 2,696 s on 16 vCPUs (AMD EPYC).", "a search for a step's saddles with the learned potential PET-MAD (154 atoms): 9,680 s on 16 vCPUs (AMD EPYC).", "rev-vdW-DF2 search for a saddle and its ends in our DFT code, with the learned potential PET-MAD choosing the steps (154 atoms): 10,745 s on 16 vCPUs (AMD EPYC).", "a run of our DFT code that needed more memory, 7 runs (121 to 154 atoms): 422 to 2,472 s each on 16 vCPUs (AMD EPYC, Intel Xeon).", "rev-vdW-DF2 single point on a slab in our DFT code, with a search for lower electronic states, 2 runs (121 to 154 atoms): 595 to 768 s each on 32 vCPUs (AMD EPYC).", "r²SCAN+rVV10 single point on a slab in our DFT code, with a search for lower electronic states, 2 runs (121 to 154 atoms): 694 to 866 s each on 16 vCPUs (Intel Xeon).", "optB88-vdW single point on a slab in our DFT code, with a search for lower electronic states, 2 runs (121 to 154 atoms): 150 to 191 s each on 16 vCPUs (AMD EPYC).", "RPBE single point on a slab in our DFT code, with a search for lower electronic states, 2 runs (121 to 154 atoms): 103 to 236 s each on 16 vCPUs (AMD EPYC, Intel Xeon).", "rev-vdW-DF2 force constants of an adsorbate by finite differences in our DFT code, 6 runs (154 atoms): 1,544 to 4,461 s each on 32 vCPUs (AMD EPYC, Intel Xeon)."]}